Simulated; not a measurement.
{"formula": "Pd3Si", "space_group": "Pnma", "property": "lattice thermal conductivity", "of": {"temperature_K": 600}, "method": {"name": "the phonons' Boltzmann equation with three-phonon, four-phonon and isotope scattering but none by electrons, and wave-like tunnelling between branches, on forces from r²SCAN", "program": "The DFT code, phono3py 4.13 and FourPhonon 1.3, with our own scripts for the force constants", "known_error": "In our test on six metals, against the lattice's part in published calculations that have the electrons' scattering, three came within 15% and three were about 2 to 4 times too high, and four carbides and nitrides that we checked for their high values were 4 to 9 times too high."}, "notes": ["The conductivity is a mean over directions, for the perfect lattice as it is at 0 K, whether or not that survives to this temperature.", "The force constants were fitted to the forces in 86 randomly displaced supercells, without the long-range forces of Born charges, which need a gap.", "In r²SCAN the crystal has no gap, or one of under 0.1 eV. Heat that electrons carry, which is most of a good metal's, is left out, and so is their scattering of phonons. In our test, InAs, InSb and black phosphorus, whose calculated gaps are under 0.1 eV, came within 13% of their measured conductivities. Cu, TiC and θ-TaN came within 15% of the lattice's part in published calculations that have that scattering, but W was 4 times as high. Al was about 2 to 3.5 times as high as published even without it. TiN, HfN, TaC and NbC, which were checked for their high values, were 4 to 9 times as high as published lattice parts.", "The strongest bonds set the cubic forces' share, which says little of a loosely held atom.", "The carriers' medians are weighted by the heat that each mode carries, and that of the free path needn't be the product of the other two. These medians follow whichever modes still carry the heat, so more scattering can raise them.", "Branches are counted from the lowest at each wavevector.", "The phonons' mesh has 441 wavevectors, and a listed mode's share of the heat is that of all its equivalent wavevectors together. The modes nearest Γ also stand for the longer waves that the mesh misses, so their shares, and those of the lowest frequencies, depend on the mesh. The four-phonon rates are sampled at random, so the lifetime and share of a mode that is scattered mostly that way can be far off.", "Tunnelling between branches is in the conductivity, and is left out of the shares of the heat and of the medians. Tunnelling isn't calculated again for any figure in grains, with one isotope or without four-phonon scattering.", "The grains' walls are taken to scatter every phonon.", "The heat capacity and the diffusivity too are the vibrations' alone.", "The supercells' electrons are smeared by 0.2 eV, which weakens any anomaly that comes from the Fermi surface.", "Wavevectors q are in the reciprocal axes of the conventional cell."], "caution": "Some of these results are doubtful; see the notes after them.", "values": {"conductivity_W_per_m_K": 1.4, "conductivity_by_axis_W_per_m_K": {"a": 1.3, "b": 1.7, "c": 1.3}, "isotopically_pure_conductivity_W_per_m_K": 1.4, "conductivity_in_100_nm_grains_W_per_m_K": 1.3, "lattice_thermal_diffusivity_mm2_per_s": 0.5, "isochoric_heat_capacity_MJ_per_m3_K": 2.8, "heat_carriers": {"median_free_path_nm": 5.1, "median_speed_km_per_s": 2.0, "median_lifetime_ps": 2.4, "percent_of_heat_capacity_that_carries_half_the_heat": 1.3}, "frequency_below_which_heat_is_carried_cm-1": {"50%": 53, "90%": 139}, "percent_of_heat_by_frequency_cm-1": {"0 to 20": 8, "20 to 40": 24, "40 to 60": 26, "60 to 80": 10, "80 to 100": 8, "100 to 120": 8, "120 to 140": 6, "140 to 160": 4, "160 to 180": 2, "over 180": 4}, "percent_of_heat_by_branch": {"1": 18, "2": 19, "3": 25, "4": 4, "5": 2, "6": 2, "7 to 48": 31}, "modes_that_carry_the_most_heat": [{"branch": 3, "at": "q = (0, 1/7, 0)", "equivalent_wavevectors": 2, "frequency_cm-1": 31, "speed_km_per_s": 4.8, "lifetime_ps": 15, "percent_of_heat": 4.1}, {"branch": 3, "at": "q = (0, 1/7, 1/9)", "equivalent_wavevectors": 4, "frequency_cm-1": 47, "speed_km_per_s": 4.7, "lifetime_ps": 6.0, "percent_of_heat": 3.0}, {"branch": 3, "at": "q = (0, 0, 1/9)", "equivalent_wavevectors": 2, "frequency_cm-1": 32, "speed_km_per_s": 4.3, "lifetime_ps": 12, "percent_of_heat": 2.9}, {"branch": 3, "at": "q = (1/7, 1/7, 1/9)", "equivalent_wavevectors": 8, "frequency_cm-1": 60, "speed_km_per_s": 4.2, "lifetime_ps": 3.8, "percent_of_heat": 2.9}, {"branch": 3, "at": "q = (1/7, 1/7, 0)", "equivalent_wavevectors": 4, "frequency_cm-1": 50, "speed_km_per_s": 4.6, "lifetime_ps": 5.0, "percent_of_heat": 2.7}, {"branch": 3, "at": "q = (1/7, 0, 1/9)", "equivalent_wavevectors": 4, "frequency_cm-1": 50, "speed_km_per_s": 4.3, "lifetime_ps": 5.5, "percent_of_heat": 2.5}, {"branch": 3, "at": "q = (1/7, 0, 0)", "equivalent_wavevectors": 2, "frequency_cm-1": 35, "speed_km_per_s": 4.2, "lifetime_ps": 7.8, "percent_of_heat": 2.3}, {"branch": 2, "at": "q = (0, 1/7, 0)", "equivalent_wavevectors": 2, "frequency_cm-1": 17, "speed_km_per_s": 2.6, "lifetime_ps": 20, "percent_of_heat": 1.5}], "heat_capacity_weighted_anharmonic_linewidth_percent_of_frequency": 4.3, "cubic_forces_at_classical_thermal_displacements_percent_of_harmonic": 29, "four_phonon_percent_of_heat_carrying_phonons_scattering": 16, "tunnelling_percent_of_conductivity": 24}, "structure": {"cell": {"a": 5.829, "b": 7.549, "c": 5.276}, "sites": [["Pd", "4c", 0.0055, 0.25, 0.0973], ["Pd", "8d", 0.1777, 0.0525, 0.6759], ["Si", "4c", 0.393, 0.25, 0.9692]], "relaxed_in": "r²SCAN", "starting_structure": "a calculated one from the Materials Project"}, "ground_state": {"method": "r²SCAN", "program": "dft", "energy_above_hull_meV_per_atom": 0, "magnetic_order": "none"}, "notes_on_the_results": {"notes": ["The conductivity would be 17% higher without four-phonon scattering, and unchanged in the relaxation-time approximation.", "Our own correction for the longest sound waves, which phono3py's mesh samples poorly, gives 10% of the conductivity.", "At 600 K its phonons are strongly damped. Heat then also shifts their frequencies, which is left out, and can change the value by a third or more.", "A separate calculation of its harmonic spectrum, by frozen waves, found no imaginary mode at its own wavevectors.", "The remaining notes are on the crystal's structure and ground state.", "Learned potentials relaxed some other structures of this formula and put them higher, and DFT didn't calculate them, so one may still be lower."]}, "run_times": {"this_property": ["Drawing of randomly displaced supercells: 2 s on 4 vCPUs (AMD EPYC).", "r²SCAN single point, 90 runs: from 31 s (64 atoms, 24 k-points) to 2.1 min (80 atoms, 30 k-points) on 16 vCPUs (AMD EPYC), summing to 94 min.", "phono3py and FourPhonon, phonon Boltzmann transport with three-phonon scattering and randomly sampled four-phonon processes, after a fit of force constants to given forces (16 atoms, 441 three-phonon q-points): 4.1 min on 16 vCPUs (AMD EPYC).", "Together these used 26 vCPU-hours."]}}